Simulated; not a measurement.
{"formula": "WTe2", "space_group": "P6_3/mmc", "property": "band gap's change with temperature", "method": {"name": "the non-adiabatic theory of Allen, Heine and Cardona, with r²SCAN's electrons and harmonic phonons from displaced atoms in a supercell", "program": "VASP 6.6.1, with our DFT code for the Born charges and the electronic permittivity; UPET 0.3.1 for the learned potentials; phonopy 4.13.0 to test the phonons; and our own scripts for the force constants, the longest polar waves and Fröhlich's estimate", "known_error": "In our tests on tetrahedral group IV, III–V and II–VI semiconductors, 12 slopes near 300 K were typically 12% off measurement, mostly too gentle, and 15 zero-point shifts 40% off (most against the values in Miglio et al., arXiv:2011.12765), mostly too large in size, but other crystals may err far more: in LiH the method missed nearly all of the gap's measured fall from 0 to 300 K."}, "notes": ["Each shift, and each change of the cell, is from the static crystal, whose atoms are at rest. A band edge's shift is positive upward in energy. The edges' wave vectors are the ground state's, and a real or warm crystal may order its valleys otherwise. Excitons, spin–orbit coupling and the phonons' anharmonicity are left out.", "Any expansion would have been doubtful here, as the learned potential that gives it has no dispersion, which layers, chains and molecules need.", "The phonons were calculated in one supercell, of 54 atoms and with one wave vector for its electrons, and interpolated to a mesh of 30×30×6, with a correction for longer polar waves.", "With Te and W, spin–orbit coupling can change an edge and its shift.", "The vibrations are calculated without rVV10, in the cell that was relaxed with it.", "In our tests on layered HfS₂ and MoSe₂, the gap's fall from 0 to 300 K at a fixed lattice was a fifth and a half of the measured one (PMC9502516 and PMC8978178), and the expansion made both misses larger.", "Fröhlich's binding, αħω, is what the field of the polar phonons alone would give a carrier at its band edge, and is only for comparison. Its mass is the square of the mean of √m over directions and over the edge's bands, a polar phonon's energy from the edge.", "A band edge's k is in the reciprocal vectors of the cell that is given.", "The remaining notes are on the crystal's structure and ground state.", "A real form can lie above another if it is made at high pressure or temperature. DFT can also misrank two forms, as r²SCAN puts rutile above anatase, and hcp Co above bcc.", "Without spin–orbit coupling, a narrow gap in r²SCAN+rVV10 of a compound of Sb, Te, Hg or Tl can be too wide as well as too narrow.", "With spin–orbit coupling a gap in r²SCAN+rVV10 is usually too narrow, so it needn't be nearer the real one than the gap without."], "caution": "Some of these results are doubtful; see the notes after them.", "structure": {"cell": {"a": 3.539, "c": 14.212}, "sites": [["W", "2c", "1/3", "2/3", 0.25], ["Te", "4f", "1/3", "2/3", 0.6234]], "relaxed_in": "r²SCAN+rVV10", "starting_structure": "a calculated one from the Materials Project"}, "values": {"slope_at_300_K_meV_per_K": null, "zero_point_shift_meV": null, "shift_at_300_K_meV": null, "change_from_0_to_300_K_meV": null, "band_gap_at_300_K_in_r²SCAN+rVV10_eV": null, "by_vibrations_at_a_fixed_lattice": {"slope_at_300_K_meV_per_K": -0.32, "zero_point_shift_meV": -27, "shift_at_300_K_meV": -101}, "valence_edge_at_a_fixed_lattice": {"at": "K", "slope_at_300_K_meV_per_K": 0.11, "zero_point_shift_meV": 8, "shift_at_300_K_meV": 34}, "conduction_edge_at_a_fixed_lattice": {"at": "a point near k = (0.2, 0.19, 0)", "slope_at_300_K_meV_per_K": -0.21, "zero_point_shift_meV": -18, "shift_at_300_K_meV": -67}, "frohlich_coupling": {"hole": 0.049, "electron": 0.046}, "frohlich_binding_meV": {"hole": 1, "electron": 1}, "frohlich_mass_m_e": {"hole": 0.5, "electron": 0.45}, "mean_electronic_permittivity": 14.4, "mean_static_permittivity": 15.1, "mean_polar_phonon_meV": 26, "mean_phonon_meV": 18, "rms_displacement_along_one_axis_pm": {"Te": {"0 K": 3.4, "300 K": 8.0}, "W": {"0 K": 3.0, "300 K": 7.6}}}, "ground_state": {"method": "r²SCAN+rVV10", "program": "our DFT code", "energy_above_hull_meV_per_atom": 30, "band_gap_eV": 0.97, "band_gap_with_spin_orbit_eV": 0.78, "magnetic_order": "none"}, "notes_on_the_results": {"notes": ["The thermal expansion is left out, since in the learned potential PET-OMAD, which relaxes the structure in place of DFT, some modes change so steeply with strain that the approximation fails by 300 K, as it does near a soft mode or in a very anharmonic crystal.", "Taken at face value it gives a mean linear coefficient of 43.5 × 10⁻⁶/K.", "Without the expansion there are no totals, and the values at a fixed lattice aren't those of a real crystal.", "Halving that mesh moves the shifts at 0 and 300 K by 2 and 1 meV, and the slope by 0.01 meV/K.", "Another valley lies close to the valence edge, and may shift differently.", "In VASP's runs for the vibrations, the gap between the wave vectors of the ground state's edges is 0.98 eV before any shift.", "The modes that slide and bend the layers are therefore rough, and so is the slope, which they feed.", "The remaining notes are on the crystal's structure and ground state.", "The crystal lies 30 meV per atom above another structure of this formula, one from the Materials Project in space group Pmn2_1."]}, "run_times": {"this_property": ["Our DFT code, r²SCAN single point (6 atoms, 243 k-points): 7 s on 4 vCPUs (AMD EPYC).", "Our DFT code, r²SCAN DFPT permittivity and Born charges with their ground state (6 atoms, 243 k-points, further k-points of its own for the field's response): 17 s on 16 vCPUs (AMD EPYC).", "The learned potential PET-OMAD, relaxation, and quasi-harmonic phonons in supercells (6-atom unit cell): 88 s on 4 vCPUs (AMD EPYC).", "Our DFT code, r²SCAN+rVV10 single point with band energies, 7 runs (6 atoms, 98 k-points): from 5 s (bands at 1 k-point) to 7 s (bands at 3 k-points) on 4 vCPUs (AMD EPYC), summing to 43 s."]}}